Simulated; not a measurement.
{"formula": "MgGa4O7", "space_group": "C2/c", "property": "refractive index and optical absorption", "method": {"name": "r²SCAN by independent particles, moved to HSE06's gap, without excitons, local fields, phonons or spin–orbit coupling", "program": "dft", "known_error": "In our tests on 54 crystals with direct gaps over 1.2 eV, it missed the refractive index measured below the gap by 3% on average, while Abbe numbers were about a quarter too high, and absorption near the edge was often only half the measured."}, "notes": ["The remaining notes are on the crystal's structure and ground state.", "The gap in r²SCAN is typically 20 to 30% too narrow, by our tests."], "values": {"refractive_index_at_long_wavelengths": 1.74, "electronic_permittivity": 3.02, "refractive_index_at_589_nm": 1.76, "refractive_index_at_589_nm_by_polarisation": {"along a": 1.74, "along b": 1.77, "perpendicular to the ab plane": 1.78}, "birefringence_at_long_wavelengths": 0.04, "birefringence_at_589_nm": 0.042, "abbe_number": 42, "onset_of_direct_absorption_at_1_per_μm_eV": 4.58, "onset_above_band_gap_eV": 0.08, "onset_of_direct_absorption_at_10_per_μm_eV": 5.44, "direct_absorption_at_589_nm_per_μm": 0, "efficiency_of_an_ideal_solar_cell_0.5_μm_thick_by_direct_absorption_percent": 0.0}, "structure": {"cell": {"a": 12.581, "b": 8.856, "c": 5.471, "beta": 104.97}, "sites": [["Mg", "4e", 0, 0.2194, 0.25], ["Ga", "8f", 0.1212, 0.4359, 0.7133], ["Ga", "8f", 0.1465, 0.0836, 0.8319], ["O", "4e", 0, 0.4541, 0.25], ["O", "8f", 0.1014, 0.2414, 0.6141], ["O", "8f", 0.1053, 0.0849, 0.1302], ["O", "8f", 0.1994, 0.4364, 0.0553]], "relaxed_in": "r²SCAN", "starting_structure": "a guess, made by putting other elements into another crystal's structure, and relaxing or resizing it with learned potentials"}, "ground_state": {"method": "r²SCAN", "program": "dft", "energy_above_hull_meV_per_atom": 41, "magnetic_order": "none"}, "notes_on_the_results": {"notes": ["Every transition is moved up by 1.15 eV, which makes the least direct gap 4.51 eV, as in HSE06. That is also its band gap.", "The transition across r²SCAN's least direct gap, at Γ, is allowed: its Kane energy 2|p|²/m is 1.82 eV, as a mean over polarisations.", "Some polarisation reaches 1 per μm at 4.51 eV, and at 4.83 eV all of them do, a spread of 0.32 eV. The first polarisation lies at 46° from a and the last at 35° from c, 86° apart.", "Up to 12 eV, the mean ε₂, smoothed, has a peak of 2.9 at 11.2 eV.", "The onsets share the error of HSE06's gap. In our tests on crystals other than halides to which it gave 4 to 6 eV, HSE06 missed 14 measured band gaps by 0.4 eV on average, nearly always too narrow, and 28 edges of absorption by as much, either way."]}, "run_times": {"this_property": ["HSE06 single point with band energies (24 atoms, 30 k-points, bands at 2 k-points): 36 s on 16 vCPUs (AMD EPYC).", "r²SCAN single point with independent-particle optics, 2 runs (24 atoms, 60 k-points): 26 s (1 k-point for the optics, 37 empty bands) and 11 min (67 empty bands) on 4 vCPUs (AMD EPYC).", "Together these used 57 vCPU-minutes."]}}